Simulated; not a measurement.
{"material": "amorphous Hf₇₉Zr₁₅Ba₆ oxide", "nominal_atomic_percent": {"Ba": 2.04, "Hf": 26.87, "O": 65.99, "Zr": 5.1}, "how_its_cells_were_made": "The learned potential PET-MAD-S 1.6 cooled 6 melts of about 100 atoms (starting temperature 4200 to 4500 K) at 93 to 99 K/ps, with its pressure corrected to DFT's, to 45% of their starting temperature, and then to 300 K in a few ps. VASP, in r²SCAN+rVV10 without spin, then relaxed each glass's atoms and volume at 0 K. Springs kept the hot anions from pairing. So fast a quench leaves more disorder than a real glass has, and the composition may really crystallise or unmix.", "cell": "Number 6 of 6. One cell's values scatter about the glass's.", "atoms_in_the_cell": {"Ba": 2, "Hf": 26, "O": 66, "Zr": 6}, "structure": {"method": "A learned potential's quench, last relaxed in r²SCAN+rVV10 by our DFT code.", "cubic_cell_side_angstrom": 10.944, "positions_angstrom": {"Ba": [[4.56, 2.18, 6.45], [3.05, 9.52, 5.89]], "Hf": [[4.09, 5.66, 4.95], [7.58, 1.71, 1.94], [8.26, 7.81, 10.03], [4.69, 0.28, 2.19], [1.74, 0.21, 2.46], [8.44, 2.04, 7.62], [5.16, 5.98, 0.67], [10.83, 8.59, 1.24], [10.42, 1.21, 4.71], [8.26, 5.56, 1.7], [10.83, 3.42, 2.0], [0.41, 5.28, 4.56], [9.76, 0.52, 10.77], [0.33, 5.79, 10.8], [6.19, 9.75, 7.89], [0.68, 1.71, 8.28], [1.92, 5.4, 7.47], [7.26, 0.16, 4.66], [3.39, 3.75, 2.55], [5.65, 6.58, 7.83], [2.56, 7.32, 2.54], [3.07, 7.57, 9.61], [9.26, 6.08, 7.33], [2.69, 3.53, 10.14], [7.4, 7.31, 5.1], [8.48, 4.23, 9.71]], "O": [[10.14, 5.45, 9.17], [7.53, 3.78, 2.71], [1.72, 3.5, 8.21], [0.92, 6.61, 1.64], [4.01, 5.39, 7.19], [9.65, 4.43, 0.51], [9.51, 6.91, 0.6], [4.93, 10.88, 9.05], [9.27, 7.63, 5.76], [8.69, 1.73, 3.81], [3.21, 10.81, 0.75], [1.6, 1.76, 10.17], [8.25, 5.42, 5.59], [4.32, 3.73, 4.32], [7.5, 6.79, 3.15], [9.57, 1.99, 1.27], [6.95, 9.09, 4.25], [6.94, 7.2, 0.76], [4.54, 8.24, 8.05], [9.64, 8.65, 2.84], [6.82, 8.97, 9.6], [2.31, 0.79, 7.67], [10.29, 1.55, 6.76], [2.22, 5.04, 5.49], [9.18, 10.55, 5.18], [9.58, 7.91, 8.46], [3.41, 7.44, 4.4], [7.41, 0.44, 8.29], [7.01, 2.93, 9.0], [0.82, 7.79, 10.31], [9.2, 9.4, 0.06], [1.67, 9.03, 2.26], [1.21, 3.97, 0.57], [0.55, 1.8, 3.03], [0.53, 9.21, 6.54], [1.89, 7.34, 7.89], [9.83, 4.95, 3.04], [4.24, 5.78, 2.67], [8.79, 4.04, 7.63], [7.03, 4.75, 0.26], [2.4, 9.45, 9.24], [0.25, 10.67, 1.04], [0.73, 10.59, 4.26], [1.57, 4.35, 3.11], [7.91, 10.75, 2.51], [6.92, 8.04, 7.01], [7.56, 6.07, 8.8], [3.57, 7.38, 0.69], [6.02, 1.23, 3.48], [10.33, 3.38, 4.9], [5.83, 6.18, 5.73], [4.16, 2.28, 9.54], [0.08, 5.57, 6.58], [10.85, 10.83, 9.08], [4.82, 6.27, 9.69], [0.75, 7.21, 4.22], [5.8, 10.75, 6.11], [7.78, 0.85, 0.02], [5.58, 9.5, 1.82], [3.08, 1.88, 2.21], [3.41, 10.69, 3.6], [9.7, 2.25, 9.38], [4.02, 4.25, 0.62], [7.39, 2.26, 5.89], [2.18, 5.56, 9.68], [5.7, 1.69, 0.96]], "Zr": [[0.42, 8.93, 8.46], [3.04, 0.31, 9.76], [8.34, 3.68, 4.58], [6.12, 1.4, 9.92], [10.53, 8.86, 4.75], [7.37, 8.83, 2.23]]}}, "density": {"method": "The volume that VASP's r²SCAN+rVV10 gave after the learned potential's quench.", "known_error": "It was 4% from the measured density (root mean square) in 45 oxide glasses and dense films.", "g_per_cm3": 8.26}, "thermal_conductivity": {"method": "Calculated by the harmonic theory of Allen and Feldman, in r²SCAN+rVV10 without spin, by our plane-wave PAW DFT code. That relaxed the cell's atoms again at its volume, to 0.003 eV/Å, and found its force constants by perturbation theory, at 500 eV and Γ. They were interpolated to 4×4×4 wavevectors, with the long-ranged forces of the Born charges. A mode's diffusivity sums its couplings to the others by the heat flux, and we gave that sum's delta function a Gaussian's standard deviation of 1.1 meV, which is four spacings of the lower half of the modes. The modes have Bose–Einstein statistics, and the structure is frozen at every temperature. Anharmonicity, the long free paths of sound waves, any electrons' heat and a film's interfaces are left out.", "known_error": "It usually reads low, and it failed its check on films. For about 55 bulk oxide glasses at room temperature, it gave a median 0.8 of the measured value, and 0.65 to 1.1 for eight in ten. About a quarter of those were measured as diffusivities, which we multiplied by our own heat capacities. For 19 oxide and nitride films the median was 0.8 too, but that range was 0.5 to 1.6, and it predicted the changes between one laboratory's films no better than assuming none. In–Zn and In–Ga–Zn oxides read 0.45 to 0.75, and no oxide of Hf or Zr could be checked. Other temperatures are nearly unchecked, and the cold values can be much lower still, as Si₃N₄'s was at 100 K.", "at_300_k_w_per_m_k": 0.82, "along_x_y_and_z_at_300_k_w_per_m_k": [0.796, 0.826, 0.838], "by_temperature_w_per_m_k": {"100 K": 0.402, "150 K": 0.558, "200 K": 0.674, "250 K": 0.759, "300 K": 0.82, "400 K": 0.896, "500 K": 0.939, "600 K": 0.964}}, "dielectric_response": {"method": "Perturbation theory in r²SCAN+rVV10 by our DFT code, on a shifted 2×2×2 mesh, with the ions' part from the harmonic modes at Γ. One soft mode can dominate that part in a cell.", "known_error": "These weren't themselves checked against measurements. In 356 oxide cells both constants were a median 2% above those of a method in VASP, whose static constant erred by about 25% against measured oxides. That one was 1.6 to 1.8 times too high for five of nine films with much La or Zr, and only 0.4 to 0.6 of the four highest measured constants, those of Nb₂O₅, SrTa₂O₆, LaLuO₃ and a bismuth borate.", "electronic_dielectric_constant": 4.26, "static_dielectric_constant": 20.1, "mean_born_charges_e": {"Ba": 2.94, "Hf": 4.94, "O": -2.5, "Zr": 5.13}}, "run_times": ["r²SCAN+rVV10 relaxation, perturbation theory with a field and Allen–Feldman sums in our DFT code (100 atoms): 778 s on 16 vCPUs (AMD EPYC)."]}